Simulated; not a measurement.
{"formula": "VPdAu", "space_group": "C2/c", "property": "relaxed structure and formation energy", "method": {"name": "r²SCAN", "program": "our DFT code", "known_error": "On magnetic metals in our tests, it missed measured formation enthalpies by 0.08 eV per atom and volumes by 2% on average. Its competing phases and elements may have used any of our builds. Put on one zero, their energies agreed within 0.13 meV per atom in nine of ten, but about one magnetic run in fifty ended in another state."}, "notes": ["A learned potential took the relaxation's first steps, and DFT finished it. No distortion of lower symmetry was looked for, except any that an order of spins or orbitals brings, so the crystal may be unstable against one.", "The values with spin–orbit coupling rest on a further run, with no atom moved and the spins started along c. All the others leave it out. In our tests on six compounds, our DFT code and VASP differed by 0.01 eV per atom on average in the coupling's effect on the formation energy.", "The hull is built from a list of measured and predicted phases of these elements, in the same method. Most of those were relaxed by a learned potential and then loosely by DFT, which in a few left the potential's cell as it was.", "In our tests the cohesive energies of 22 transition metals missed by 0.4 eV per atom on average, and a compound carries its elements' errors in proportion.", "The states at the Fermi level are averaged over about 0.1 eV.", "The formation energy is relative to bcc V, fcc Pd (ferromagnetic in r²SCAN, unlike the real metal; the moments lower that metal by about 10 meV per Pd atom) and fcc Au.", "r²SCAN can give a metal moments that are too large, or that the real one lacks, and can choose the wrong order.", "r²SCAN's large moments on V made several metals' volumes over 5% too large in our tests."], "caution": "Some of these results are doubtful; see the notes after them.", "structure": {"cell": {"a": 4.841, "b": 8.324, "c": 4.921, "beta": 109.76}, "sites": [["V", "4e", 0, 0.0908, 0.25], ["Pd", "4e", 0, 0.4224, 0.25], ["Au", "4e", 0, 0.7579, 0.25]], "relaxed_in": "r²SCAN", "before_relaxation": {"source": "a calculated one from the Alexandria database", "space_group": "C2/c", "cell": {"a": 4.798, "b": 8.382, "c": 4.898, "beta": 108.47}, "sites": [["V", "4e", 0, 0.0829, 0.25], ["Pd", "4e", 0, 0.4223, 0.25], ["Au", "4e", 0, 0.7558, 0.25]]}}, "values": {"formation_energy_eV_per_atom": -0.199, "energy_above_hull_meV_per_atom": 57, "cohesive_energy_eV_per_atom": 4.26, "band_gap_eV": 0.0, "states_at_fermi_level_per_eV_per_atom": 0.53, "unenhanced_sommerfeld_coefficient_mJ_per_K2_per_mol_of_atoms": 1.25, "density_g_per_cm3": 12.61, "volume_Å3_per_atom": 15.55, "magnetic_order": "antiferromagnetic", "kind_of_order_is_decided_in_this_method": true, "net_moment_μB_per_formula_unit": 0.0, "formation_energy_with_spin_orbit_eV_per_atom": -0.217, "band_gap_with_spin_orbit_eV": 0.0, "states_at_fermi_level_with_spin_orbit_per_eV_per_atom": 0.55, "dimensions_of_bonding": 3, "is_polar": false, "nearest_neighbours_Å": {"V–Au": 2.76, "V–Pd": 2.76}, "neighbours": {"V": "5 Pd (1 at 2.76, 2 at 2.80 and 2 at 2.81 Å), 5 Au (2 at 2.76, 1 at 2.77 and 2 at 2.79 Å) and 2 V at 2.89 Å [cuboctahedron]", "Pd": "5 V (1 at 2.76, 2 at 2.80 and 2 at 2.81 Å), 2 Pd at 2.78 Å and 5 Au (2 at 2.78, 1 at 2.79 and 2 at 2.88 Å) [cuboctahedron]", "Au": "5 V (2 at 2.76, 1 at 2.77 and 2 at 2.79 Å), 5 Pd (2 at 2.78, 1 at 2.79 and 2 at 2.88 Å) and 2 Au at 2.81 Å [cuboctahedron]"}, "lowest_mixture_of_other_formulas": [{"formula": "VAu2", "space_group": "Immm", "share_of_atoms": 0.5, "formation_energy_eV_per_atom": -0.168, "structure_is_from": "the Materials Project"}, {"formula": "VPd2", "space_group": "Immm", "share_of_atoms": 0.5, "formation_energy_eV_per_atom": -0.314, "structure_is_from": "the Materials Project"}], "energy_above_that_mixture_meV_per_atom": 42}, "notes_on_the_results": {"notes": ["The crystal lies 57 meV per atom above another structure of this formula, one from Alexandria in space group C2/c too but with its atoms arranged differently. That structure has a formation energy of −0.256 eV per atom and 15.4 Å³ per atom, and is listed with 6 atoms in its primitive cell. On its own mesh of k-points, that structure's gap is zero in r²SCAN.", "A non-collinear magnetic order, of which none was calculated, is likely to be lower.", "In its magnetic order, a distortion strains the crystal by up to 0.3% and shifts atoms by up to 0.02 Å, which is averaged out in the structure that is given."]}, "run_times": {"relaxation_and_ground_state": ["The learned potential PET-OMat, first guess at the structure, which DFT may not use (6 atoms): 10 s on 4 vCPUs (AMD EPYC).", "Our DFT code, r²SCAN single point, 4 runs (6 atoms): from 14 s (8×8×8 k-mesh, light settings) to 45 s (8×8×8 k-mesh, spin-polarised, light settings) on 4 vCPUs (Intel Xeon), summing to 1.9 min.", "Our DFT code, r²SCAN single point, 11 runs (spin-polarised): from 10 s to 46 s (both of those: 12 atoms, 256 k-points, light settings) on 16 vCPUs, summing to 4.6 min.", "Our DFT code, r²SCAN relaxation, 3 runs (spin-polarised): from 9 s (6 atoms, 8×8×8 k-mesh, 7 steps) to 43 s (12 atoms, 224 k-points, 7 steps) on 16 vCPUs, summing to 66 s.", "Our DFT code, r²SCAN single point with band energies (12 atoms, 486 k-points, bands at 580 k-points, spin-polarised): 3.3 min on 16 vCPUs (Intel Xeon).", "Our DFT code, r²SCAN single point with density of states (12 atoms, 105 k-points, 840-point k-mesh for the density of states, spin-polarised): 29 s on 16 vCPUs (Intel Xeon).", "Our DFT code, r²SCAN+SOC single point with density of states (12 atoms, 105 k-points, 840-point k-mesh for the density of states): 80 s on 16 vCPUs (AMD EPYC).", "Together these used 3.0 vCPU-hours."]}}